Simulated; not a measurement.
{"formula": "SrPbSn2Se4", "space_group": "P2/m", "property": "refractive index and optical absorption", "method": {"name": "r²SCAN+rVV10 by independent particles, moved to HSE06's gap, without excitons, local fields, phonons or spin–orbit coupling", "program": "dft", "known_error": "In our test on PbTe, whose gap spin–orbit coupling nearly closes, this method falsely made it a solar cell of 28% efficiency."}, "notes": ["If p, d or f levels of Pb form a band edge, spin–orbit coupling mixes them, which can shrink the spread between polarisations.", "The onsets share the error of HSE06's gap. In our tests on 56 compounds of Tl, Pb or Bi, HSE06 without spin–orbit coupling missed the measured gap by 0.5 eV on average, and was usually too wide.", "Coordinates of k are in the reciprocal axes of the conventional cell.", "The remaining notes are on the crystal's structure and ground state.", "Without spin–orbit coupling, the gap in r²SCAN+rVV10 of a compound of Pb, Bi or Po can be far wider than the real one, as it is in PbTe and Bi₂Te₃.", "With spin–orbit coupling a gap in r²SCAN+rVV10 is usually too narrow, so it needn't be nearer the real one than the gap without."], "caution": "Some of these results are doubtful; see the notes after them.", "structure": {"cell": {"a": 7.471, "b": 4.313, "c": 7.496, "beta": 109.38}, "sites": [["Sr", "1a", 0, 0, 0], ["Pb", "1e", 0.5, 0.5, 0], ["Sn", "1f", 0, 0.5, 0.5], ["Sn", "1g", 0.5, 0, 0.5], ["Se", "2m", 0.2467, 0, 0.7425], ["Se", "2n", 0.251, 0.5, 0.2571]], "relaxed_in": "r²SCAN+rVV10", "starting_structure": "a calculated one from the Alexandria database"}, "values": {"refractive_index_at_long_wavelengths": 3.85, "electronic_permittivity": 14.8, "refractive_index_at_589_nm": 4.53, "refractive_index_at_589_nm_by_polarisation": {"at 54° from c": 4.39, "along b": 4.43, "at 35° from a": 4.76}, "birefringence_at_long_wavelengths": 0.088, "birefringence_at_589_nm": 0.369, "abbe_number": null, "onset_of_direct_absorption_at_1_per_μm_eV": 0.82, "onset_above_band_gap_eV": 0.27, "onset_of_direct_absorption_at_10_per_μm_eV": 1.63, "direct_absorption_at_589_nm_per_μm": 29, "efficiency_of_an_ideal_solar_cell_0.5_μm_thick_by_direct_absorption_percent": 14.6}, "ground_state": {"method": "r²SCAN+rVV10", "program": "dft", "energy_above_hull_meV_per_atom": 53, "magnetic_order": "none"}, "notes_on_the_results": {"notes": ["Spin–orbit coupling takes much of HSE06's gap, so this spectrum, which lacks it, may be far from the real one.", "Every transition is moved up by 0.16 eV, which makes the least direct gap 0.54 eV, as in HSE06. That is also its band gap.", "The transition across r²SCAN+rVV10's least direct gap, at the zone-boundary point k = (0.5, 0.5, −0.5), is allowed: its Kane energy 2|p|²/m is 1.58 eV, as a mean over polarisations.", "Some polarisation reaches 1 per μm at 0.67 eV, and at 0.89 eV all of them do, a spread of 0.22 eV. The first polarisation lies along b and the last at 34° from c, 90° apart.", "Up to 8 eV, the mean ε₂, smoothed by 0.1 eV, has peaks of 19 at 2.6 eV and 21 at 3.3 eV.", "Light of 589 nm lies above the direct gap, so the index there is the real part of a complex one, which we haven't tested and which can change fast with the wavelength. The mean index doesn't rise from 656 nm to 486, where it is 4.67 and 4.40, so it has no Abbe number.", "Sunlight (AM1.5G) offers 65.3 mA/cm² above the band gap of 0.54 eV, of which a film 500 nm thick on a mirror, with no reflection at its front, absorbs 57.4. With only the radiative loss of a perfect absorber with that gap, a film's efficiency would be 14.6%.", "Spin–orbit coupling, which is left out, narrows the least direct gap by 0.42 eV, and may move the onsets by as much. A solar cell's efficiency could be far from this one.", "Spin–orbit coupling may invert these bands, which would make this spectrum's edge false."]}, "run_times": {"this_property": ["HSE06 single point with band energies (8 atoms, 80 k-points, bands at 3 k-points): 37 s on 16 vCPUs (Intel Xeon).", "r²SCAN+rVV10 single point with independent-particle optics (8 atoms, 128 k-points, 104 bands, k·p interpolation between the k-points): 76 s on 4 vCPUs (Intel Xeon).", "r²SCAN+rVV10 single point with independent-particle optics (8 atoms, 128 k-points, 1 k-point for the optics, 16 empty bands): 35 s on 4 vCPUs (Intel Xeon).", "Together these used 17 vCPU-minutes."]}}